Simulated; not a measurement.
{"formula": "SbAs3", "space_group": "Pmm2", "property": "Mössbauer parameters", "of": {"nucleus": "121Sb"}, "method": {"name": "r²SCAN", "program": "dft", "known_error": "In our tests its isomer shifts missed 16 measured ones by 0.5 mm/s on average, and its quadrupole couplings missed 83 measured ones of various elements, three of them Sb's, by 10% in the median."}, "notes": ["The parameters are for atoms at rest. Velocities are for the γ ray of 37.13 keV. The coupling is eQVzz, for the ground level's tabulated quadrupole moment Q of −543 mb (Stone, IAEA, INDC(NDS)-0833, 2021).", "The isomer shift is against InSb, from the density at the nucleus by a straight line that is fitted to the measured shifts of 16 sites. In our tests that line put InSb itself at +0.47 mm/s, and not at zero. How well it ranks similar crystals hasn't been tested.", "Spin–orbit coupling is left out, which can move the gradients at and beside Sb. In our tests it moved some heavy elements' by next to nothing, and Bi's in Bi₂Se₃ by over half."], "caution": "The crystal's structure or ground state is in some doubt; see the notes after the results.", "values": {"sites": {"Sb": {"isomer_shift_mm_per_s": -3.09, "quadrupole_coupling_mm_per_s": 2.71, "Vzz_1e21_V_per_m2": -6.18, "asymmetry": 0.58, "Vzz_axis": "along c"}}}, "structure": {"cell": {"a": 3.829, "b": 5.694, "c": 4.47}, "sites": [["Sb", "1a", 0, 0, 0], ["As", "1b", 0, 0.5, 0.1276], ["As", "1c", 0.5, 0, 0.5926], ["As", "1d", 0.5, 0.5, 0.4913]], "relaxed_in": "r²SCAN", "starting_structure": "a calculated one from the Alexandria database"}, "ground_state": {"method": "r²SCAN", "program": "dft", "energy_above_hull_meV_per_atom": 50, "magnetic_order": "none"}, "notes_on_the_results": {"notes": ["By Löwdin's projections, Sb's valence shell holds 1.75 s and 2.91 p electrons, of which the p orbital along the axis of Vzz holds 1.01 electrons, and the two across it 0.95 each on average. These counts move charge from anions to cations, so they compare only between sites with like neighbours, and to about 0.03 electron. In our tests an imbalance of under 0.2 electron followed the gradient poorly. In a few test crystals an s electron was worth about −19 mm/s of shift, and a p electron +1.", "The remaining notes are on the crystal's structure and ground state.", "Another structure of this formula, one from Alexandria in space group R-3m, whose strongest bonds, judged by their lengths, form layers, lies 33 meV per atom below the crystal."]}, "run_times": {"this_property": ["r²SCAN single point with electric field gradients, 2 runs (4 atoms): 12 s (3,900 k-points) and 52 s (9,996 k-points) on 16 vCPUs.", "r²SCAN single point (4 atoms, 2,268 k-points): 77 s on 4 vCPUs (Intel Xeon).", "Together these used 22 vCPU-minutes."]}}